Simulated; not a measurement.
{"formula": "Tb5S7", "space_group": "C2/m", "property": "surface energy and work function", "of": {"face": "(1 0 1)", "termination": "S, with S at 0.28 Å, S at 0.87 Å and Tb at 1.32 Å beneath it as cut"}, "method": {"name": "r²SCAN on a slab", "program": "our DFT code", "known_error": "In our r²SCAN tests, work functions were 0.2 eV too low on average and up to 0.7 (37 faces of 16 crystals), and five elements' mean surface energies within 21% of measurement; compounds' are untested."}, "notes": ["The surface stress is rough: in our test on one face of a metal, it went from 0.8 to 1.9 N/m with the mesh and the thickness.", "The cut breaks 10.8 Tb–S (2.70 to 2.83 Å) bonds per nm², for the two new faces together.", "The slab is bare and stoichiometric. A learned potential (PET-OMat) chose its cut and starting positions, from which r²SCAN relaxed it, with its middle held. A reconstruction may have been missed, and no other thickness was tried.", "The remaining notes are on the crystal's structure and ground state.", "Tb is calculated as trivalent, with its 4f electrons held in the core, so their moment and levels are left out. Its PAW file is pslibrary's, regenerated with an added f projector that was set by agreement with VASP."], "values": {"surface_energy_J_per_m2": 0.71, "work_function_eV": 3.87, "tensile_surface_stress_averaged_over_directions_N_per_m": 1.1, "outer_atoms_move_out_from_slab_middle_A": {"S": -0.26}}, "structure": {"cell": {"a": 12.893, "b": 3.821, "c": 11.633, "beta": 104.68}, "sites": [["Tb", "2a", 0, 0, 0], ["Tb", "4i", 0.1118, 0, 0.4213], ["Tb", "4i", 0.3003, 0, 0.1882], ["S", "2d", 0, 0.5, 0.5], ["S", "4i", 0.0417, 0, 0.785], ["S", "4i", 0.2592, 0, 0.6475], ["S", "4i", 0.3409, 0, 0.9488]], "relaxed_in": "r²SCAN", "starting_structure": "a calculated one from the Materials Project", "slab": {"atoms": 36, "thickness_A": 11.2, "surface_cell": {"a": 3.82, "b": 19.43, "gamma": 90.0}}}, "ground_state": {"method": "r²SCAN", "program": "our DFT code", "energy_above_hull_meV_per_atom": 0, "magnetic_order_without_4f_moments": "none"}, "run_times": {"this_property": ["The learned potential PET-OMat, first guess at the structure, which DFT may not use (12 atoms): 12 s on 4 vCPUs (AMD EPYC).", "The learned potential PET-OMat, screening and relaxations of candidate slabs, 3 runs (at most 112 atoms): from 64 s (1 face) to 9.3 min (15 faces) on 16 vCPUs (AMD EPYC), summing to 12 min.", "Our DFT code, r²SCAN relaxation in a fixed cell, 3 runs (cell with vacuum): from 22 s (12 atoms, 60 k-points, 4 steps) to 1.9 min (72 atoms, 12 k-points, 6 steps) on 16 vCPUs (AMD EPYC), summing to 2.9 min.", "Our DFT code, r²SCAN single point, 6 runs: from 19 s (12 atoms, 135 k-points, cell with vacuum) to 94 s (72 atoms, 25 k-points, cell with vacuum) on 16 vCPUs (AMD EPYC), summing to 4.5 min.", "Together these used 5.2 vCPU-hours.", "These runs were for 3 cuts of its faces together."]}}